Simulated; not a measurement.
{"formula": "Mg2Pd5ZnB2", "space_group": "P4/mbm", "property": "relaxed structure and formation energy", "method": {"name": "r²SCAN", "program": "dft", "known_error": "On alloys and other crystals with few anions or none in our tests, it missed measured formation enthalpies by 0.05 eV per atom and volumes by 1.5% on average. Its competing phases and elements may have used any of our builds. Put on one zero, their energies agreed within 0.13 meV per atom in nine of ten, but about one magnetic run in fifty ended in another state."}, "notes": ["A learned potential took the relaxation's first steps, and DFT finished it. No distortion of lower symmetry was looked for, except any that an order of spins or orbitals brings, so the crystal may be unstable against one.", "The hull is built from a list of measured and predicted phases of these elements, in the same method. Most of those were relaxed by a learned potential and then loosely by DFT, which in a few left the potential's cell as it was.", "In our tests the cohesive energies of 22 transition metals missed by 0.4 eV per atom on average, and a compound carries its elements' errors in proportion.", "The states at the Fermi level are averaged over about 0.1 eV.", "A label such as Pd1 counts that element's sites, in the structure's order.", "Our list of phases has no other structure of this formula, so none was compared."], "structure": {"cell": {"a": 9.332, "c": 3.08}, "sites": [["Mg", "4g", 0.1751, 0.6751, 0], ["Pd", "2c", 0, 0.5, 0.5], ["Pd", "8j", 0.0727, 0.2157, 0.5], ["Zn", "2a", 0, 0, 0], ["B", "4g", 0.3738, 0.8738, 0]], "relaxed_in": "r²SCAN", "before_relaxation": {"source": "a calculated one from the Alexandria database", "space_group": "P4/mbm", "cell": {"a": 9.455, "c": 3.08}, "sites": [["Mg", "4g", 0.1757, 0.6757, 0], ["Pd", "2c", 0, 0.5, 0.5], ["Pd", "8j", 0.0718, 0.2166, 0.5], ["Zn", "2a", 0, 0, 0], ["B", "4g", 0.3746, 0.8746, 0]]}}, "values": {"formation_energy_eV_per_atom": -0.467, "energy_above_hull_meV_per_atom": 78, "cohesive_energy_eV_per_atom": 4.24, "band_gap_eV": 0.0, "states_at_fermi_level_per_eV_per_atom": 0.42, "unenhanced_sommerfeld_coefficient_mJ_per_K2_per_mol_of_atoms": 1.0, "density_g_per_cm3": 8.27, "volume_Å3_per_atom": 13.41, "magnetic_order": "none", "dimensions_of_bonding": 3, "is_polar": false, "nearest_neighbours_Å": {"Pd–B": 2.19, "Mg–B": 2.62, "Pd–Zn": 2.62}, "neighbours": {"Mg": "3 B (1 at 2.62 and 2 at 2.85 Å), 10 Pd (2 at 2.78, 4 at 2.84 and 4 at 2.96 Å) and 2 Mg at 3.08 Å", "Pd1": "4 B at 2.27 Å, 6 Pd (4 at 2.74 and 2 at 3.08 Å) and 4 Mg at 2.78 Å", "Pd2": "2 B at 2.19 Å (89° apart), 2 Zn at 2.62 Å, 6 Pd at 2.74 to 3.08 Å and 4 Mg (2 at 2.84 and 2 at 2.96 Å)", "Zn": "8 Pd at 2.62 Å [cube]", "B": "6 Pd (4 at 2.19 and 2 at 2.27 Å) and 3 Mg (1 at 2.62 and 2 at 2.85 Å)"}, "shortest_distances_of_other_pairs_Å": {"Zn–Zn": 3.08, "Mg–Zn": 3.44}, "lowest_mixture_of_other_formulas": [{"formula": "Mg2Pd6B", "space_group": "Fm-3m", "share_of_atoms": 0.497, "formation_energy_eV_per_atom": -0.598, "structure_is_from": "Alexandria"}, {"formula": "MgPd2Zn", "space_group": "P4/mmm", "share_of_atoms": 0.214, "formation_energy_eV_per_atom": -0.67, "structure_is_from": "OQMD"}, {"formula": "MgB7", "space_group": "Imma", "share_of_atoms": 0.166, "formation_energy_eV_per_atom": -0.16, "structure_is_from": "the Materials Project"}, {"formula": "MgPd4Zn3", "space_group": "P4/mmm", "share_of_atoms": 0.124, "formation_energy_eV_per_atom": -0.634, "structure_is_from": "Alexandria"}], "energy_above_that_mixture_meV_per_atom": 78}, "notes_on_the_results": {"notes": ["The formation energy is relative to hcp Mg, fcc Pd (ferromagnetic in r²SCAN, unlike the real metal; the moments lower that metal by about 10 meV per Pd atom), hcp Zn and α-rhombohedral B.", "No lower state came from starting with parallel spins."]}, "run_times": {"relaxation_and_ground_state": ["The learned potential PET-MAD, first guess at the structure, which DFT may not use (20 atoms): 12 s on 4 vCPUs (Intel Xeon).", "r²SCAN single point, 4 runs (20 atoms): from 20 s (112 k-points, light settings) to 43 s (112 k-points, spin-polarised, light settings) on 4 vCPUs (Intel Xeon), summing to 2.1 min.", "r²SCAN single point (20 atoms, 324 k-points): 13 s on 16 vCPUs (Intel Xeon).", "r²SCAN relaxation, 2 runs (20 atoms): 17 s (144 k-points, 6 steps) and 30 s (324 k-points, 5 steps) on 16 vCPUs (Intel Xeon).", "r²SCAN single point with band energies (20 atoms, 162 k-points, bands at 114 k-points): 26 s on 16 vCPUs (Intel Xeon).", "Together these used 32 vCPU-minutes."]}}